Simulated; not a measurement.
{"formula": "C10H5F5Fe", "space_group": "P2_1/m", "property": "spin–orbit splittings at the band edges", "method": {"name": "r²SCAN with spin–orbit coupling", "program": "dft", "known_error": "In our tests on 11 semiconductors with no atom heavier than tellurium, r²SCAN's split-off energies were typically 5% under the measured ones (in Carrier and Wei, arXiv:cond-mat/0403409), while its gaps are usually too narrow, and its spin splittings have had only one test against measurement (Sakano et al., arXiv:1205.3005)."}, "notes": ["The bands, and so the gap, were made self-consistent with spin–orbit coupling, with no atom moved.", "The crystal has an inversion, which with time reversal keeps every level twofold, so no band's spins are split.", "Coordinates of k are in the reciprocal axes of the conventional cell.", "The remaining notes are on the crystal's structure and ground state.", "In a crystal of molecules, the gap in r²SCAN+rVV10 was typically 35 to 45% narrower than by G₀W₀ in our tests."], "values": {"r²SCAN_gap_without_the_coupling_eV": 3.24, "r²SCAN_gap_with_the_coupling_eV": 3.2, "valence_top_at": "zone-boundary point k = (0.5, 0, −0.5)", "conduction_bottom_at": "near k = (0.5, 0.33, 0)", "valence_spin_splitting_meV": 0, "valence_spin_splitting_coefficient_α_eV_Å": 0, "conduction_spin_splitting_meV": 0, "conduction_spin_splitting_coefficient_α_eV_Å": 0}, "structure": {"cell": {"a": 6.564, "b": 9.902, "c": 7.163, "beta": 112.49}, "sites": [["Fe", "2e", 0.0109, 0.25, 0.272], ["C", "2e", 0.1744, 0.25, 0.0883], ["C", "2e", 0.6844, 0.25, 0.0889], ["C", "4f", 0.1768, 0.6779, 0.5788], ["C", "4f", 0.2276, 0.1335, 0.2149], ["C", "4f", 0.2628, 0.6334, 0.784], ["C", "4f", 0.314, 0.1783, 0.4193], ["H", "2e", 0.622, 0.25, 0.9258], ["H", "4f", 0.1174, 0.6142, 0.4466], ["H", "4f", 0.279, 0.5298, 0.834], ["F", "2e", 0.1032, 0.25, 0.8869], ["F", "4f", 0.2116, 0.0054, 0.1533], ["F", "4f", 0.3944, 0.1011, 0.5838]], "relaxed_in": "r²SCAN+rVV10", "starting_structure": "a measured one from the Crystallography Open Database"}, "ground_state": {"method": "r²SCAN+rVV10", "program": "dft", "energy_above_hull_meV_per_atom": 483, "magnetic_order": "none"}, "notes_on_the_results": {"notes": ["Without the coupling, neither edge is a threefold level that lies clear of the other bands, so no split-off energy is given.", "The remaining notes are on the crystal's structure and ground state.", "Its volume ends 5% smaller than in the measured structure from which it began. The calculation leaves out thermal and zero-point expansion."]}, "run_times": {"this_property": ["r²SCAN single point (42 atoms, 24 k-points): 14 s on 4 vCPUs (AMD EPYC).", "r²SCAN single point (42 atoms, 90 k-points): 13 s on 16 vCPUs (AMD EPYC).", "r²SCAN single point with band energies, 3 runs (42 atoms, 24 k-points): from 11 s (bands at 24 k-points) to 18 s (bands at 81 k-points) on 16 vCPUs (AMD EPYC), summing to 43 s.", "r²SCAN+SOC single point with band energies (42 atoms, 24 k-points, with a search for the band edges over many further k-points): 21 s on 16 vCPUs (AMD EPYC).", "Together these used 21 vCPU-minutes."]}}